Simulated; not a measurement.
{"formula": "NiCr3P6Te2O24", "space_group": "P1", "property": "effective masses", "method": {"name": "r²SCAN+U without spin–orbit coupling or phonons, as the bare bands' conductivity masses, averaged over each edge's carriers at 300 K", "program": "The DFT code and BoltzTraP2 26.3.1"}, "notes": ["A carrier's mass is the harmonic mean over directions.", "The distance to the next band is the least at one k-point, among the states within 0.1 eV of the edge.", "A density-of-states mass is that of one band with both spins which would hold as many carriers.", "Spin–orbit coupling on its heavy atoms can change the masses markedly.", "The moments are held in their order, which a real crystal may have lost at 300 K. Another order, even of nearly the same energy, can halve or double a heavy mass.", "Values are capped at 50 mₑ. A heavier mass is only rough, and the interpolation's noise can make it far too light.", "These masses can depend strongly on the U, and with the same U two codes differed by a quarter in one of our tests. Real carriers in such a crystal may hop as small polarons, which are left out.", "Coordinates of k are in the reciprocal axes of the conventional cell.", "The remaining notes are on the crystal's structure and ground state.", "In our tests on oxides, the gap in r²SCAN with a U missed measured ones by 0.5 eV on average, and was about as often too wide as too narrow.", "With spin–orbit coupling a gap in r²SCAN+U is usually too narrow, so it needn't be nearer the real one than the gap without.", "r²SCAN+U can choose the wrong magnetic order, or give one to a crystal that really has none."], "caution": "Some of these results are doubtful; see the notes after them.", "structure": {"cell": {"a": 8.428, "b": 8.441, "c": 8.728, "alpha": 61.32, "beta": 62.02, "gamma": 60.13}, "sites": [["Ni", "1a", 0, 0, 0], ["Cr", "1a", 0.2911, 0.3028, 0.1046], ["Cr", "1a", 0.5023, 0.5091, 0.4824], ["Cr", "1a", 0.7999, 0.7982, 0.5891], ["P", "1a", 0.1299, 0.691, 0.7733], ["P", "1a", 0.1868, 0.6121, 0.2889], ["P", "1a", 0.4138, 0.1146, 0.7849], ["P", "1a", 0.6027, 0.9144, 0.2845], ["P", "1a", 0.6921, 0.4092, 0.7754], ["P", "1a", 0.9037, 0.2018, 0.2738], ["Te", "1a", 0.1337, 0.1391, 0.5922], ["Te", "1a", 0.6603, 0.6415, 0.0678], ["O", "1a", 0.0444, 0.258, 0.2851], ["O", "1a", 0.0632, 0.9091, 0.7724], ["O", "1a", 0.1394, 0.5521, 0.9618], ["O", "1a", 0.1765, 0.7639, 0.1061], ["O", "1a", 0.258, 0.0631, 0.7721], ["O", "1a", 0.2586, 0.4065, 0.2815], ["O", "1a", 0.3222, 0.6723, 0.6264], ["O", "1a", 0.3362, 0.1469, 0.965], ["O", "1a", 0.341, 0.6211, 0.3321], ["O", "1a", 0.3995, 0.0584, 0.283], ["O", "1a", 0.4299, 0.2873, 0.6161], ["O", "1a", 0.5441, 0.3397, 0.9438], ["O", "1a", 0.5971, 0.9344, 0.7808], ["O", "1a", 0.6056, 0.7201, 0.283], ["O", "1a", 0.6182, 0.8718, 0.467], ["O", "1a", 0.6919, 0.4278, 0.5944], ["O", "1a", 0.7008, 0.3879, 0.2828], ["O", "1a", 0.7012, 0.5834, 0.7813], ["O", "1a", 0.7579, 0.9614, 0.1134], ["O", "1a", 0.8644, 0.0345, 0.4407], ["O", "1a", 0.9064, 0.2465, 0.7782], ["O", "1a", 0.9513, 0.1934, 0.0896], ["O", "1a", 0.9728, 0.694, 0.7327], ["O", "1a", 0.9979, 0.6327, 0.4451]], "relaxed_in": "r²SCAN+U (U = 2.4 eV on Ni and 1 eV on Cr)", "starting_structure": "a calculated one from the Alexandria database"}, "values": {"electron_mass_mₑ": "over 50", "electron_masses_by_direction_mₑ": {"at 10° from the normal to the bc plane": "over 50", "at 20° from the normal to the ac plane": "over 50", "at 12° from c": "over 50"}, "electron_density_of_states_mass_mₑ": 14, "effective_density_of_conduction_states_at_300_K_per_cm3": 1.4e+21, "conduction_bottom_at": "zone-boundary point k = (0.5, 0, 0.5)", "distance_to_the_next_conduction_band_of_its_spin_eV": 0.56, "distance_to_the_conduction_bottom_of_the_other_spin_eV": 0.28, "hole_mass_mₑ": 28, "hole_masses_by_direction_mₑ": {"at 19° from the normal to the ab plane": 14, "at 8° from [1−10]": 39, "at 7° from [111]": "over 50"}, "hole_density_of_states_mass_mₑ": 7.6, "effective_density_of_valence_states_at_300_K_per_cm3": 5.2e+20, "valence_top_at": "zone-boundary point k = (0.5, 0, 0.5)", "distance_to_the_next_valence_band_of_its_spin_eV": 0.37, "distance_to_the_valence_top_of_the_other_spin_eV": 0.42}, "ground_state": {"method": "r²SCAN+U", "program": "dft", "energy_above_hull_meV_per_atom": 92, "magnetic_order": "ferrimagnetic", "kind_of_order_is_decided_in_this_method": false}, "notes_on_the_results": {"notes": ["Electrons, whose edge lies at the zone-boundary point k = (0.5, 0, 0.5): 160 mₑ at 10° from the normal to the bc plane, 320 at 20° from the normal to the ac plane and 720 at 12° from c, with a harmonic mean of 280. Their density-of-states mass, that of one band with both spins which would hold as many carriers as all their valleys do, is 14.3 mₑ. At the edge's own wavevector, the next band of its spin lies 0.68 eV higher. Among the states within 0.1 eV of the edge, that vertical distance falls to about 0.56 eV. The other spin's edge lies about 0.28 eV higher.", "Holes, whose edge lies at the zone-boundary point k = (0.5, 0, 0.5): 13.6 mₑ at 19° from the normal to the ab plane, 39.1 at 8° from [1−10] and 140 at 7° from [111], with a harmonic mean of 28.3. Their density-of-states mass, that of one band with both spins which would hold as many carriers as all their valleys do, is 7.59 mₑ. At the edge's own wavevector, the next band of its spin lies 0.47 eV lower. Among the states within 0.1 eV of the edge, that vertical distance falls to about 0.37 eV. The other spin's edge lies about 0.42 eV lower.", "The remaining notes are on the crystal's structure and ground state.", "The crystal's relaxation moved far from the starting structure.", "The crystal's relaxation began in space group R3 with 36 atoms in the primitive cell, and didn't keep that symmetry.", "The magnetic order is undecided, since the lowest states are too close to rank with confidence.", "The ground state's band edges weren't searched for again with spin–orbit coupling, so its gap with that may be too wide."], "on_the_method": {"known_error": "We have no test on magnets or on bands as narrow as its electrons' and holes', whose masses depend strongly on the functional and the U, and whose real carriers often hop as small polarons."}}, "run_times": {"this_property": ["r²SCAN+U single point with band energies, 5 runs (36 atoms, 108 k-points, spin-polarised): from 1.9 min (bands at 1 k-point) to 7.7 min (bands at 320 k-points) on 16 vCPUs (AMD EPYC), summing to 21 min.", "BoltzTraP2, band interpolation and Boltzmann transport (36 atoms, 5 bands, 120 irreducible k-points): 3 s on 4 vCPUs (AMD EPYC).", "Together these used 5.7 vCPU-hours."]}}